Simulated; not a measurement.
{"formula": "Cu2HgSnS4", "space_group": "I-42m", "property": "point defect", "of": {"defect": "Hg vacancy"}, "method": {"name": "HSE06 supercell at one k-point, with the atoms held where r²SCAN left them after a search in PBEsol, and corrected for its size", "program": "VASP 6.6.1, with our DFT code for the band gap and the permittivities, our DFT code for the step to the valence-band top, and pydefect 0.10.1 for the correction", "known_error": "This sort of defect wasn't checked systematically, but donors' levels deeper than 0.1 eV were 0.3 eV from measured ones on average, and anion vacancies' 0.5 eV; those tests had no host whose gap r²SCAN closes. Any check of this hybrid's levels against measurement, here or in the notes, used r²SCAN's step from the supercell's highest filled level to the valence-band top. None was repeated with the hybrid's own step, which is used here. That step is calculated in our DFT code, and is taken to be the same in VASP."}, "notes": ["Charges from +2 to −2 were calculated, in a supercell of 48 atoms whose images lie 10.4 Å apart. There, at one mean-value k-point, away from Γ, VASP relaxed 16 defect structures with PBEsol, and then, with r²SCAN, the best at each charge that the defect held. A relaxation stops, often at its first step in the second functional, once it is predicted to gain under 4 meV more in the first or 8 meV in the second, and that gain is counted. One that runs out of steps may have up to 50 meV left. The size correction (after Kumagai and Oba) uses a static permittivity of 18.3 to 18.4 by axis, from our DFT code's perturbation theory with r²SCAN. That functional gives this crystal next to no gap, so the permittivity is a rough one, from a coarse k-mesh that avoids the points of high symmetry.", "At a charge of 0 or above, the vacancy's holes can bond the anions around it in many ways. So further starting structures brought those anions together, or moved one towards the empty site. The most promising new structures, if any, were also relaxed in r²SCAN, and count where it finds them clearly lower. A still lower one isn't ruled out.", "The remaining notes are on the crystal's structure and ground state.", "r²SCAN puts Cu's and Ag's filled d levels too high, so such a compound's gap is typically 0.6 to 1.1 eV too narrow, and can close."], "caution": "Some of these results are doubtful; see the notes after them.", "structure": {"cell": {"a": 5.587, "c": 10.934}, "sites": [["Cu", "4d", 0, 0.5, 0.25], ["Hg", "2a", 0, 0, 0], ["Sn", "2b", 0, 0, 0.5], ["S", "8i", 0.2399, 0.2399, 0.3588]], "relaxed_in": "r²SCAN", "starting_structure": "a calculated one from the Materials Project"}, "values": {"host_band_gap_eV": 0.69, "stable_charges": [0, -1, -2], "further_charges_may_be_stable": true, "transition_levels": [{"charges": "0/-1", "above_valence_band_eV": null, "below_conduction_band_eV": null}, {"charges": "-1/-2", "above_valence_band_eV": null, "below_conduction_band_eV": null}]}, "ground_state": {"method": "r²SCAN", "program": "our DFT code", "energy_above_hull_meV_per_atom": 6, "magnetic_order": "none"}, "notes_on_the_results": {"notes": ["VASP then ran HSE06 on three of the defect's structures and on the perfect cell, with the atoms held. Those are the states that were stable in r²SCAN or might become so, and the hybrid hasn't tested any other charge. The valence-band top is the perfect cell's highest level, moved by HSE06's own step from its k-point to the true top, and the gap of 0.7 eV is HSE06's by our DFT code. Spin–orbit coupling is left out, and may narrow that gap by up to a few tenths of an eV. The step from the perfect cell's highest filled level to the valence-band top is 0.23 eV, by two HSE06 runs in our DFT code on r²SCAN's structures: the perfect supercell at its one k-point, and the crystal's own cell on a k-mesh. Having only one k-point shifts that level, usually downwards through the exact exchange, and counting the step from it cancels that error.", "A carrier is widely spread in the hybrid. In so small a cell its exchange with itself and the size correction then make its level too deep, so that isn't settled. In our tests such acceptors came out 0.15 to 0.35 eV deeper than measured.", "As the Fermi level rises through the gap, the defect's charge goes from 0 to −1, then −2. (0/−1) isn't settled: at a charge of 0, a further hole may well be held like the one before it, but this method can't show by how much. It isn't known whether the defect can turn positive.", "At a charge of −2, its 4 nearest S (at first 2.57 Å away) move about 0.2 Å inwards. At a charge of −1, with one unpaired electron, its 4 nearest S (at first 2.57 Å away) move about 0.15 Å inwards.", "At a charge of −1 a carrier has a wide orbital, which in so small a cell gains up to 0.13 eV too much by exchange with itself, so it may be bound that much less.", "These further numbers aren't settled. By HSE06's own states, at 0, −1 and −2, (0/−1) lies 0.24 eV inside the valence band. The energy of so spread a hole depends on the cell. At its one k-point, the perfect crystal's highest filled level lies 0.23 eV below the valence-band top, and the hole gains up to 0.13 eV by exchange with itself.", "The study in r²SCAN has these doubts, which the hybrid hasn't tested. With the Fermi level at the conduction-band bottom, Cu on Hg's site and a distant vacancy of Cu together cost 0.5 eV less, so there this vacancy may turn into such a pair.", "Separate calculations, on this crystal or similar ones, suggest that, at a charge of 0, −1 or −2, the vacancy may have a lower structure than this search found, in which an atom of another element has left its own site for the empty one. So the values that this is estimated to change most aren't given, and others may be off by some tenths of an eV. The other values and notes are for the structures that were found, which may persist behind a barrier that wasn't calculated."]}, "run_times": {"this_property": ["Our DFT code, r²SCAN single point (8 atoms, 75 k-points): 6 s on 4 vCPUs (AMD EPYC).", "Our DFT code, HSE06 single point with band energies, 2 runs (8 atoms, 5×5×5 k-mesh): 45 s (bands at 1 k-point) and 64 s (bands at 3 k-points) on 16 vCPUs (AMD EPYC).", "Our DFT code, HSE06 single point (8 atoms, 5×5×5 k-mesh): 38 s on 16 vCPUs (AMD EPYC).", "Our DFT code, r²SCAN single point with band energies (8 atoms, 147 k-points, bands at 4 k-points): 13 s on 4 vCPUs (Intel Xeon).", "Our DFT code, r²SCAN DFPT permittivity and Born charges with their ground state (8 atoms, 75 k-points): 9.5 min on 4 vCPUs (AMD EPYC).", "Our DFT code, r²SCAN DFPT Γ-point phonons with their ground state (8 atoms, 75 k-points): 7.8 min on 16 vCPUs (AMD EPYC).", "pydefect, finite-size charge corrections, 13 runs: 2 to 3 s each on 4 vCPUs (AMD EPYC), summing to 30 s.", "Our DFT code, HSE06 single point of the perfect supercell for the step to the valence-band top (48 atoms, 1 k-point): 12 s on 16 vCPUs (Intel Xeon).", "Our DFT code, HSE06 single point with band edges for the step to the valence-band top (8 atoms, 125 k-points): 13 s on 16 vCPUs (Intel Xeon).", "Its runs, timed or not, include those on the perfect crystal, and the semilocal search for the defect's structures."]}}